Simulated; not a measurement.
{"material": "amorphous Si₀.₇La₀.₃O₁.₈₅ on GaN", "family": "amorphous insulators on GaN and silicon carbide", "design": {"channel": "GaN", "host": "Si", "guest": "La", "share": 0.3, "nitrogen": 0}, "what": "one cell of amorphous Si₀.₇La₀.₃O₁.₈₅", "formula": "La12O74Si28", "method": "Quenched from the melt with the learned potential PET-MAD, which also gave the vibrations, and relaxed with its cell in r²SCAN (our DFT code). The gap with vibrations is from one snapshot, so its difference from the gap at rest is noisy. A gap is at Γ. It passes over one filled level for every 20 anions, and up to as many empty ones that are spread over fewer than ten atoms. The optical permittivity is from r²SCAN in VASP.", "check_against_measurements": {"summary": "Barriers for holes were compared with 18 photoemission values from three groups, mostly of simple oxides on GaN. A change of insulator within one group's values was 0.63 eV off, against 1.03 eV for predicting no change, but among the metal oxides alone it was hardly better than predicting no change. Barriers for electrons failed the same check (1.6 eV off, no better than no change), and oxynitrides, the interface's own dipole and the other properties are unchecked.", "properties": {"barrier for holes": {"bar": "missed, with an error in a change of 0.63 eV, where 0.5 was allowed and predicting no change gives 1.03", "least_change_taken_as_resolved": "0.65 eV"}}, "failed": {"barrier for electrons": "an error in a change of 1.63 eV, against a bar of 0.50 and 1.60 for predicting no change"}}, "known_limit": "Against 12 measured cases on GaN and SiC, ten of this method's conduction edges were within about 0.8 eV, as often high as low. MgO's was about 3 eV too low, and that of an oxide of Al and Ti 1.5 eV too high. So a change in the barrier for electrons between insulators was no better than predicting none.", "caveats": ["By our own rule, a cell is partly crystallised if its cations' strongest Bragg peak is over half a perfect crystal's. Glassy ones have 0.15 to 0.4 of it, and some lie between.", "The hybrid's gaps of these glasses can miss those of real films by about 2 eV either way. Silica's is 9.9 eV against a measured 8.9 (Afanas'ev and Stesmans, 2000), and MgO's barriers on GaN are 2.3 eV for holes and 0.1 for electrons, against a measured 1.2 and 2.8 (Supardan and colleagues, 2019)."], "quench_ps": 13.8, "partly_crystallised": false, "density_g_cm3": 3.557, "optical_permittivity_zz": 2.72, "gap_ev": {"r2scan": 4.809, "hse06": 6.174, "dielectric_dependent_pbe0": 8.065, "dielectric_dependent_pbe0_with_vibrations": 8.031}, "cations": {"La": {"anions_around": 6.917, "median_bond_angstrom": 2.556}, "Si": {"anions_around": 4.0, "median_bond_angstrom": 1.627}}, "largest_force_left_ev_angstrom": 0.035, "structure_from_learned_potential": {"lattice_angstrom": [[11.975, 0.0, 0.0], [0.0, 11.975, 0.0], [0.0, 0.0, 11.975]], "sites_fractional": [["O", 0.9753, 0.0317, 0.4528], ["La", 0.1998, 0.5229, 0.9624], ["O", 0.1806, 0.356, 0.5955], ["O", 0.6554, 0.9746, 0.7581], ["Si", 0.5901, 0.7954, 0.9732], ["O", 0.8384, 0.0804, 0.2934], ["Si", 0.6763, 0.9604, 0.1204], ["O", 0.6222, 0.9283, 0.9965], ["Si", 0.2561, 0.4108, 0.2644], ["O", 0.1068, 0.1794, 0.8368], ["O", 0.1398, 0.01, 0.0595], ["Si", 0.4728, 0.4253, 0.8069], ["O", 0.3483, 0.8831, 0.5221], ["Si", 0.3961, 0.7978, 0.6147], ["O", 0.8372, 0.2583, 0.1626], ["O", 0.9213, 0.7698, 0.5476], ["Si", 0.9896, 0.7392, 0.9426], ["Si", 0.075, 0.4057, 0.1739], ["O", 0.4728, 0.3838, 0.6725], ["Si", 0.0813, 0.1027, 0.5003], ["O", 0.3135, 0.7958, 0.721], ["O", 0.1807, 0.5046, 0.1949], ["O", 0.5235, 0.8273, 0.6452], ["O", 0.7744, 0.5235, 0.0514], ["O", 0.3565, 0.4933, 0.8126], ["Si", 0.6266, 0.8466, 0.7306], ["O", 0.6518, 0.5874, 0.6075], ["O", 0.8955, 0.3464, 0.513], ["Si", 0.7463, 0.251, 0.7821], ["O", 0.6134, 0.7672, 0.8427], ["O", 0.9746, 0.4316, 0.2534], ["Si", 0.6302, 0.51, 0.4992], ["O", 0.0055, 0.87, 0.1804], ["O", 0.727, 0.5455, 0.4125], ["O", 0.4954, 0.2459, 0.3218], ["O", 0.5966, 0.9278, 0.2176], ["O", 0.8581, 0.8628, 0.3354], ["La", 0.2712, 0.5198, 0.6391], ["Si", 0.222, 0.9065, 0.4715], ["O", 0.5002, 0.2966, 0.0959], ["O", 0.7694, 0.9717, 0.4897], ["Si", 0.0461, 0.7368, 0.5123], ["Si", 0.5049, 0.3416, 0.229], ["O", 0.1729, 0.3087, 0.2181], ["La", 0.9699, 0.3364, 0.6714], ["La", 0.7396, 0.5782, 0.7805], ["Si", 0.4482, 0.6506, 0.4281], ["O", 0.8396, 0.179, 0.7181], ["O", 0.7129, 0.0913, 0.1117], ["O", 0.3152, 0.8469, 0.1458], ["O", 0.7915, 0.3777, 0.7928], ["La", 0.5372, 0.0908, 0.8688], ["O", 0.352, 0.6645, 0.3378], ["O", 0.9839, 0.8718, 0.9711], ["Si", 0.2027, 0.3062, 0.4726], ["La", 0.1613, 0.1921, 0.0183], ["O", 0.097, 0.2246, 0.4422], ["O", 0.7054, 0.2056, 0.903], ["O", 0.4258, 0.0521, 0.3873], ["La", 0.707, 0.3493, 0.0433], ["La", 0.4314, 0.8843, 0.3029], ["O", 0.3872, 0.4128, 0.2395], ["Si", 0.8363, 0.1251, 0.1635], ["Si", 0.5611, 0.2991, 0.6084], ["O", 0.1289, 0.8417, 0.5433], ["O", 0.6281, 0.2376, 0.7086], ["O", 0.065, 0.6675, 0.0251], ["O", 0.0625, 0.3825, 0.0434], ["O", 0.1965, 0.0377, 0.4862], ["O", 0.2094, 0.9928, 0.7631], ["O", 0.503, 0.5265, 0.4482], ["O", 0.8505, 0.6979, 0.1777], ["Si", 0.2992, 0.9023, 0.8097], ["La", 0.7406, 0.7458, 0.4823], ["O", 0.2925, 0.6577, 0.051], ["O", 0.2276, 0.8736, 0.344], ["O", 0.0633, 0.1236, 0.6336], ["O", 0.9182, 0.5455, 0.7074], ["O", 0.5047, 0.2014, 0.5376], ["Si", 0.0323, 0.6115, 0.7268], ["O", 0.3906, 0.6722, 0.5585], ["La", 0.1775, 0.7178, 0.2341], ["La", 0.8205, 0.3788, 0.3487], ["O", 0.8568, 0.6959, 0.9498], ["Si", 0.3317, 0.784, 0.0295], ["O", 0.5827, 0.4871, 0.8483], ["Si", 0.7881, 0.6544, 0.0619], ["O", 0.992, 0.9889, 0.7847], ["O", 0.6277, 0.3932, 0.2292], ["O", 0.2245, 0.4198, 0.3966], ["O", 0.9381, 0.0676, 0.092], ["Si", 0.4028, 0.2797, 0.9992], ["O", 0.3699, 0.1508, 0.989], ["O", 0.419, 0.9611, 0.8174], ["Si", 0.4337, 0.1774, 0.4226], ["O", 0.1252, 0.5233, 0.7745], ["O", 0.7963, 0.8969, 0.1261], ["O", 0.4629, 0.7786, 0.9982], ["O", 0.3156, 0.2377, 0.4515], ["Si", 0.8582, 0.9909, 0.3934], ["O", 0.02, 0.7182, 0.8104], ["O", 0.0929, 0.6422, 0.6068], ["La", 0.8471, 0.9794, 0.6754], ["O", 0.5441, 0.7444, 0.4138], ["O", 0.0658, 0.6918, 0.389], ["Si", 0.0206, 0.9566, 0.0706], ["O", 0.6662, 0.7153, 0.0499], ["O", 0.295, 0.3547, 0.0151], ["O", 0.6392, 0.3754, 0.5274], ["Si", 0.0952, 0.0684, 0.7611], ["O", 0.2641, 0.841, 0.9251], ["O", 0.4679, 0.3076, 0.8808], ["Si", 0.8787, 0.8275, 0.2062], ["O", 0.7384, 0.7953, 0.6751]]}, "structure_after_r2scan": {"lattice_angstrom": [[12.034, 0.242, -0.367], [0.242, 11.881, -0.074], [-0.367, -0.074, 11.894]], "sites_fractional": [["O", 0.9783, 0.0405, 0.4354], ["La", 0.1941, 0.5236, 0.964], ["O", 0.1889, 0.3591, 0.5968], ["O", 0.666, 0.9685, 0.7751], ["Si", 0.583, 0.7737, 0.9712], ["O", 0.8165, 0.0774, 0.289], ["Si", 0.6647, 0.9422, 0.13], ["O", 0.5969, 0.906, 0.0107], ["Si", 0.2513, 0.4173, 0.2679], ["O", 0.1055, 0.1831, 0.8297], ["O", 0.1139, 0.0159, 0.0588], ["Si", 0.4774, 0.429, 0.818], ["O", 0.3513, 0.8845, 0.5172], ["Si", 0.4027, 0.7995, 0.6135], ["O", 0.7989, 0.2557, 0.1635], ["O", 0.9261, 0.7804, 0.5437], ["Si", 0.9764, 0.7454, 0.9325], ["Si", 0.0712, 0.4017, 0.1677], ["O", 0.4771, 0.3873, 0.6831], ["Si", 0.0809, 0.1114, 0.4902], ["O", 0.3244, 0.8016, 0.7185], ["O", 0.1676, 0.5078, 0.193], ["O", 0.529, 0.8326, 0.6453], ["O", 0.7958, 0.5155, 0.0422], ["O", 0.3602, 0.4996, 0.821], ["Si", 0.6342, 0.8432, 0.736], ["O", 0.6498, 0.5901, 0.6134], ["O", 0.8936, 0.3208, 0.513], ["Si", 0.7561, 0.247, 0.7946], ["O", 0.6187, 0.7582, 0.8421], ["O", 0.9712, 0.4156, 0.2452], ["Si", 0.6327, 0.5064, 0.5067], ["O", 0.999, 0.8714, 0.173], ["O", 0.7293, 0.5389, 0.4253], ["O", 0.5036, 0.2607, 0.3364], ["O", 0.609, 0.9089, 0.2388], ["O", 0.8619, 0.8626, 0.3343], ["La", 0.2709, 0.5254, 0.6428], ["Si", 0.2228, 0.9103, 0.464], ["O", 0.4933, 0.295, 0.1104], ["O", 0.7794, 0.9772, 0.4926], ["Si", 0.0478, 0.7438, 0.5039], ["Si", 0.5017, 0.353, 0.2393], ["O", 0.1778, 0.31, 0.217], ["La", 0.9698, 0.327, 0.6779], ["La", 0.7477, 0.5707, 0.7842], ["Si", 0.4478, 0.6476, 0.4294], ["O", 0.8483, 0.1679, 0.7367], ["O", 0.6836, 0.076, 0.106], ["O", 0.3404, 0.8532, 0.1377], ["O", 0.7994, 0.3745, 0.7908], ["La", 0.5552, 0.0851, 0.8898], ["O", 0.3481, 0.6645, 0.3369], ["O", 0.9605, 0.8801, 0.9587], ["Si", 0.2038, 0.3122, 0.4709], ["La", 0.1687, 0.1875, 0.0149], ["O", 0.0987, 0.2333, 0.4344], ["O", 0.7181, 0.2142, 0.9179], ["O", 0.4337, 0.0618, 0.3816], ["La", 0.6805, 0.371, 0.0409], ["La", 0.4354, 0.888, 0.3083], ["O", 0.3801, 0.4221, 0.2451], ["Si", 0.8054, 0.1221, 0.1585], ["Si", 0.5651, 0.2998, 0.62], ["O", 0.1362, 0.8433, 0.5334], ["O", 0.6351, 0.2339, 0.7205], ["O", 0.0606, 0.6764, 0.0156], ["O", 0.0621, 0.3783, 0.0352], ["O", 0.197, 0.0427, 0.4823], ["O", 0.2315, 0.0091, 0.7565], ["O", 0.5055, 0.5216, 0.447], ["O", 0.8623, 0.6908, 0.177], ["Si", 0.3146, 0.9091, 0.8092], ["La", 0.742, 0.7427, 0.483], ["O", 0.2815, 0.6654, 0.0536], ["O", 0.2268, 0.8819, 0.3338], ["O", 0.0666, 0.1307, 0.6246], ["O", 0.9174, 0.5434, 0.6896], ["O", 0.5045, 0.2042, 0.5473], ["Si", 0.0257, 0.6153, 0.7156], ["O", 0.3954, 0.6712, 0.5594], ["La", 0.1772, 0.7262, 0.2264], ["La", 0.8228, 0.3726, 0.3473], ["O", 0.8491, 0.6973, 0.9456], ["Si", 0.3374, 0.7812, 0.024], ["O", 0.5901, 0.4856, 0.8635], ["Si", 0.7963, 0.6475, 0.0595], ["O", 0.0205, 0.9785, 0.7668], ["O", 0.6173, 0.4128, 0.2343], ["O", 0.2191, 0.4295, 0.3991], ["O", 0.9064, 0.0667, 0.0878], ["Si", 0.4035, 0.2787, 0.003], ["O", 0.3763, 0.1491, 0.9862], ["O", 0.4362, 0.9575, 0.8278], ["Si", 0.4385, 0.1864, 0.4246], ["O", 0.1242, 0.5322, 0.7735], ["O", 0.7883, 0.885, 0.1218], ["O", 0.4587, 0.74, 0.9802], ["O", 0.3166, 0.2442, 0.4436], ["Si", 0.8569, 0.993, 0.3911], ["O", 0.9977, 0.7227, 0.7988], ["O", 0.0915, 0.6466, 0.6021], ["La", 0.8545, 0.9696, 0.6832], ["O", 0.5431, 0.7384, 0.4184], ["O", 0.0619, 0.6992, 0.3785], ["Si", 0.9971, 0.9625, 0.065], ["O", 0.6667, 0.6962, 0.0518], ["O", 0.2926, 0.3536, 0.0113], ["O", 0.6423, 0.3735, 0.5438], ["Si", 0.1078, 0.0716, 0.7499], ["O", 0.2713, 0.8506, 0.9201], ["O", 0.4769, 0.3127, 0.8959], ["Si", 0.8803, 0.8233, 0.206], ["O", 0.7435, 0.7911, 0.678]]}, "run_times": ["r²SCAN and HSE06 on the channel's crystal in our DFT code (4 atoms): 11 s on 16 vCPUs (Intel Xeon).", "melt, quench and vibrations of the glass with PET-MAD, 6 runs (114 atoms): 1,766 to 1,977 s each on 4 vCPUs (AMD EPYC).", "r²SCAN relaxation of the glass in our DFT code, 6 runs (114 atoms): 134 to 541 s each on 16 vCPUs (AMD EPYC, Intel Xeon).", "levels of the glass in our DFT code, once with HSE06 and twice with dielectric-dependent PBE0, 6 runs (114 atoms): 305 to 503 s each on 16 vCPUs (AMD EPYC, Intel Xeon).", "melt and quench of the insulator on the channel with PET-MAD, 10 runs (291 atoms): 707 to 1,749 s each on 16 vCPUs (AMD EPYC, Intel Xeon).", "r²SCAN relaxation of the stack in our DFT code, 10 runs (381 atoms): 440 to 831 s each on 16 vCPUs (AMD EPYC, Intel Xeon)."]}